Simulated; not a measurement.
{"material": "amorphous Si₅₃Ca₂₇Al₂₀ oxynitride with 23% N", "family": "silicate glasses and oxynitrides", "design": {"base": "Si", "second": "Ca", "second_percent": 27, "third": "Al", "third_percent": 20, "fourth": null, "fourth_percent": 0, "nitrogen": 23}, "nominal_atomic_percent": {"Al": 8.12, "Ca": 10.97, "N": 13.66, "O": 45.72, "Si": 21.53}, "method": "One cell of this glass, which learned potentials quenched from the melt and DFT then relaxed. One cell's values scatter about the glass's. Springs kept the hot anions from pairing. So fast a quench leaves more disorder than a real glass has, and the composition may really crystallise or unmix. VASP then calculated the cells in r²SCAN+rVV10 at one k-point, without spin. A cell counts as relaxed if no force is over 0.15 eV/Å. A learned potential proposes how the ions follow a strain or a field, and directions in which it slides are pinned. That can leave one cell's modulus a fifth too high. The moduli are Voigt's averages, an upper bound. Neighbours are counted within 1.32 times the cation's usual distance to its three nearest anions, and their means are over the cations. The mean bond length averages each kind of bond's median. The formation energy is from the elements' crystals and molecules, whose runs had their own cutoff and k-meshes, with no correction. The electrons' responses are plain r²SCAN's. The spectrum is of independent electrons on a finer mesh, with the empty bands raised by HSE06's shift. Tauc's line is fitted where α is 30,000 to 200,000 per cm, and no gap is given where it ends well below the cells' lowest transitions. The index is at 633 nm, from ε∞ in a finite field, with that spectrum's dispersion.", "check_against_measurements": {"summary": "Against measurements on dense films and bulk glasses of oxides and oxynitrides, this method's mean error, and its root-mean-square error in a change, were: density 1% low and 5% (45 cases); Young's modulus 18% low and 21% (29 cases); index 1% high and 3% (34 cases); dielectric constant κ 3% low and 37% (76 cases); Tauc gap 13% low and 23% (31 cases, and 1 with no value). Over amorphous materials of all sorts, they were 1% high and 2% for 50 bond lengths, and 1% high and 13% for 53 coordination numbers. No formation energy or thermal conductivity was compared.", "properties": {"density": {"bar": "met", "least_change_taken_as_resolved": "12%"}, "Young's modulus": {"bar": "missed, with an error in a change of 21% (23% among films), against a bar of 11% and 64% for predicting no change", "least_change_taken_as_resolved": "26%"}, "refractive index": {"bar": "missed, with an error in a change of 4.1% among films, against a bar of 3.5% and 19% for predicting no change", "least_change_taken_as_resolved": "7%"}, "dielectric constant κ": {"bar": "missed, with an error in a change of 37% (45% among films), against a bar of 15% and 90% for predicting no change", "least_change_taken_as_resolved": "45%"}, "Tauc gap": {"bar": "missed, with an error in a change of 23%, against a bar of 9% and 39% for predicting no change", "least_change_taken_as_resolved": "26%"}, "mean bond length": {"bar": "missed, with an error in a change of 2.7% among films, against a bar of 2% and 22% for predicting no change", "least_change_taken_as_resolved": "4%"}, "mean coordination number": {"bar": "missed, with an error in a change of 13% (15% among films), against a bar of 10% and 69% for predicting no change", "least_change_taken_as_resolved": "17%"}}}, "atoms_in_the_cell": {"Al": 8, "Ca": 11, "N": 14, "O": 46, "Si": 22}, "density_g_per_cm3": 2.963, "youngs_modulus_gpa": 125.292, "mean_coordination": 4.829, "mean_bond_length_angstrom": 1.973, "formation_energy_ev_per_atom": -2.696, "bulk_modulus_gpa": 74.44, "shear_modulus_gpa": 51.371, "failures": [], "structure_from_the_learned_potential": {"cubic_cell_side_angstrom": 10.754, "positions_angstrom": {"Al": [[1.912, 8.252, 4.163], [2.867, 5.601, 2.903], [2.321, 1.024, 5.138], [8.533, 0.736, 1.452], [3.907, 10.282, 1.204], [7.053, 5.919, 9.749], [10.074, 10.149, 3.682], [9.74, 4.856, 10.607]], "Ca": [[5.604, 6.12, 1.491], [0.081, 2.83, 2.406], [5.406, 10.465, 6.272], [6.279, 9.014, 10.346], [8.475, 4.804, 3.654], [8.894, 8.006, 1.531], [1.147, 1.689, 9.852], [5.531, 2.607, 3.777], [4.437, 3.404, 8.247], [8.298, 4.916, 7.068], [9.878, 7.409, 5.234]], "N": [[8.978, 3.85, 1.242], [6.767, 0.545, 4.467], [4.859, 0.249, 10.515], [1.192, 5.291, 7.404], [3.609, 6.79, 7.911], [2.132, 10.729, 1.153], [2.582, 10.528, 8.793], [6.036, 8.63, 3.959], [0.171, 9.705, 10.103], [4.324, 1.253, 2.087], [2.723, 5.038, 9.846], [2.096, 2.779, 1.038], [0.991, 0.846, 6.446], [9.26, 1.093, 3.314]], "O": [[6.003, 5.226, 8.099], [7.748, 3.017, 4.881], [3.526, 4.758, 6.32], [7.387, 10.119, 1.976], [5.374, 7.057, 6.12], [3.651, 5.078, 1.421], [7.325, 7.129, 0.315], [0.528, 9.22, 4.58], [2.259, 7.879, 9.964], [4.807, 6.871, 10.18], [1.137, 4.871, 2.704], [4.808, 1.266, 7.938], [6.525, 4.552, 10.744], [9.047, 7.083, 7.253], [2.215, 2.951, 8.386], [9.024, 0.96, 6.018], [10.398, 1.059, 0.902], [2.113, 6.959, 5.419], [4.733, 8.798, 1.6], [10.493, 9.521, 2.053], [7.605, 6.434, 4.905], [6.792, 2.052, 0.973], [4.47, 2.993, 10.632], [3.076, 10.349, 5.998], [8.636, 5.302, 9.302], [3.302, 9.198, 3.712], [9.957, 0.894, 8.491], [5.115, 9.492, 8.35], [1.408, 3.549, 5.27], [4.24, 6.765, 3.272], [8.389, 10.72, 10.559], [8.555, 9.378, 8.494], [8.622, 9.16, 3.997], [9.833, 6.64, 3.085], [10.234, 3.088, 7.033], [7.253, 8.755, 6.285], [9.991, 5.074, 5.451], [10.597, 6.25, 0.696], [6.567, 4.206, 2.51], [0.232, 3.956, 9.719], [3.567, 4.215, 3.804], [3.66, 2.213, 5.411], [1.108, 8.976, 7.628], [1.683, 7.189, 2.696], [1.866, 1.389, 3.466], [6.697, 7.464, 8.448]], "Si": [[4.543, 8.342, 3.169], [3.03, 3.69, 5.192], [4.343, 0.046, 8.887], [7.315, 3.717, 1.13], [0.382, 6.227, 2.235], [1.564, 9.147, 9.224], [6.609, 7.619, 5.221], [3.328, 6.654, 9.609], [10.255, 1.433, 6.946], [7.986, 8.164, 7.623], [7.184, 9.908, 3.593], [2.605, 1.475, 1.987], [0.495, 10.394, 0.936], [1.927, 10.362, 7.156], [5.162, 1.682, 0.63], [9.449, 10.373, 9.408], [0.339, 4.28, 6.265], [8.201, 1.471, 4.653], [2.582, 6.109, 6.716], [3.152, 3.937, 0.418], [5.324, 6.676, 7.7], [1.522, 4.343, 8.825]]}}, "structure_relaxed_by_dft": {"cubic_cell_side_angstrom": 10.733, "positions_angstrom": {"Al": [[1.903, 8.237, 4.126], [2.861, 5.588, 2.884], [2.313, 1.0, 5.128], [8.523, 0.747, 1.472], [3.928, 10.238, 1.22], [7.078, 5.91, 9.698], [10.058, 10.13, 3.687], [9.734, 4.82, 10.573]], "Ca": [[5.581, 6.135, 1.436], [0.082, 2.828, 2.425], [5.403, 10.377, 6.258], [6.396, 9.086, 10.323], [8.398, 4.81, 3.664], [8.873, 7.986, 1.543], [1.181, 1.668, 9.842], [5.532, 2.596, 3.781], [4.459, 3.406, 8.197], [8.219, 4.945, 7.028], [9.873, 7.394, 5.22]], "N": [[8.959, 3.842, 1.246], [6.744, 0.52, 4.458], [4.872, 0.236, 10.497], [1.161, 5.249, 7.358], [3.466, 6.816, 7.861], [2.151, 10.709, 1.143], [2.594, 10.486, 8.775], [6.036, 8.575, 3.981], [0.183, 9.712, 10.104], [4.325, 1.237, 2.088], [2.697, 5.017, 9.802], [2.103, 2.782, 1.047], [0.989, 0.827, 6.441], [9.231, 1.082, 3.32]], "O": [[5.962, 5.313, 8.127], [7.698, 2.999, 4.876], [3.507, 4.75, 6.269], [7.378, 10.082, 1.971], [5.332, 7.227, 6.299], [3.627, 5.131, 1.367], [7.303, 7.112, 0.327], [0.539, 9.215, 4.578], [2.232, 7.874, 10.017], [4.812, 6.901, 9.875], [1.134, 4.865, 2.692], [4.83, 1.232, 7.915], [6.514, 4.558, 10.708], [9.112, 7.073, 7.253], [2.241, 2.918, 8.367], [8.989, 0.944, 6.029], [10.393, 1.059, 0.925], [2.057, 6.91, 5.342], [4.756, 8.731, 1.587], [10.477, 9.497, 2.061], [7.504, 6.361, 5.016], [6.784, 2.053, 0.983], [4.461, 2.988, 10.613], [3.068, 10.301, 5.985], [8.641, 5.259, 9.265], [3.304, 9.177, 3.671], [9.962, 0.936, 8.5], [5.112, 9.421, 8.352], [1.382, 3.538, 5.219], [4.237, 6.726, 3.282], [8.378, 10.728, 10.544], [8.61, 9.394, 8.474], [8.62, 9.119, 3.979], [9.795, 6.613, 3.07], [10.206, 3.074, 7.001], [7.321, 8.753, 6.283], [9.935, 5.058, 5.403], [10.572, 6.227, 0.67], [6.524, 4.219, 2.49], [0.237, 3.898, 9.696], [3.551, 4.177, 3.749], [3.643, 2.199, 5.39], [1.086, 8.95, 7.637], [1.67, 7.189, 2.65], [1.858, 1.365, 3.456], [6.805, 7.495, 8.504]], "Si": [[4.554, 8.3, 3.174], [3.009, 3.673, 5.149], [4.349, 0.022, 8.873], [7.297, 3.721, 1.123], [0.372, 6.213, 2.212], [1.558, 9.131, 9.229], [6.557, 7.603, 5.309], [3.223, 6.638, 9.534], [10.236, 1.426, 6.935], [8.049, 8.159, 7.626], [7.174, 9.858, 3.596], [2.611, 1.471, 1.985], [0.513, 10.372, 0.959], [1.919, 10.32, 7.146], [5.154, 1.674, 0.633], [9.464, 10.389, 9.408], [0.306, 4.266, 6.219], [8.17, 1.453, 4.658], [2.536, 6.087, 6.661], [3.14, 3.94, 0.403], [5.233, 6.827, 7.925], [1.505, 4.302, 8.773]]}}, "run_times": ["melt and quench on the learned potential PET-MAD-S 1.6 (with VASP's single points, to correct its pressure), 6 runs (101 atoms): 5,160 to 8,155 s each on 4 vCPUs (AMD EPYC).", "r²SCAN+rVV10 relaxation in VASP, 6 runs (101 atoms): 236 to 419 s each on 16 vCPUs (AMD EPYC, Intel Xeon).", "r²SCAN response to a field in VASP, 4 runs (101 atoms): 696 to 2,127 s each on 16 vCPUs (AMD EPYC, Intel Xeon).", "r²SCAN+rVV10 force constants in VASP, 4 runs (101 atoms): 647 to 931 s each on 16 vCPUs (AMD EPYC, Intel Xeon).", "r²SCAN+rVV10 elastic constants in VASP, 6 runs (101 atoms): 762 to 1,873 s each on 16 vCPUs (AMD EPYC).", "HSE06 levels in VASP, 4 runs (101 atoms): 127 to 219 s each on 16 vCPUs (AMD EPYC).", "r²SCAN optical spectrum in VASP, 4 runs (101 atoms): 745 to 850 s each on 16 vCPUs (AMD EPYC, Intel Xeon)."]}